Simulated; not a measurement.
{"formula": "LiSrWF8", "space_group": "I-4", "property": "electric field gradients and quadrupole couplings", "method": {"name": "r²SCAN+U (U = 3 eV on W)", "program": "dft", "known_error": "In our tests on 74 crystals, none a known magnet or with a U, 83 quadrupole couplings lay typically 10% from the measured ones, but small ones can be far off, and in four salts with nearly degenerate d orbitals Fe's Mössbauer splittings were mostly 1.6 to 3 times too large."}, "notes": ["The gradients are for atoms at rest. Vzz is the tensor's principal value of largest size. A coupling is the size of eQVzz/h, for the isotope's tabulated quadrupole moment Q (Stone, IAEA, INDC(NDS)-0833, 2021). A site's number counts its element's sites in the structure's order.", "Spin–orbit coupling is left out, which can move the gradients at and beside W. In our tests it moved some heavy elements' by next to nothing, and Bi's in Bi₂Se₃ by over half.", "We haven't compared a gradient at W with measurement, so the known error doesn't cover it.", "The gradients are those of the magnetic state, whose order, uneven filling of the orbitals or slight distortion can give a site a gradient or an asymmetry that the structure's symmetry forbids. Where it makes a site's atoms differ, the largest is given. An NQR line leaves out the hyperfine field of that order, which would split it.", "The remaining notes are on the crystal's structure and ground state.", "The gap in r²SCAN+U may be too narrow, but a U on Mo or W can also open a gap in a crystal that is really a metal.", "The magnetic orders were compared without spin–orbit coupling, which is strong on W, and can change which is lowest.", "r²SCAN+U can choose the wrong magnetic order, or give one to a crystal that really has none.", "A U can give moments to a compound with one d electron that really has none, as it does the metal SrVO₃, and VO₂, whose ions really pair."], "caution": "The crystal's structure or ground state is in some doubt; see the notes after the results.", "values": {"sites": {"Li": {"Vzz_1e21_V_per_m2": 0.23, "asymmetry": 0.0, "Vzz_axis": "along c", "isotope": "7Li", "quadrupole_coupling_size_MHz": 0.226, "highest_NQR_line_MHz": 0.113}, "Sr": {"Vzz_1e21_V_per_m2": -6.28, "asymmetry": 0.0, "isotope": "87Sr", "quadrupole_coupling_size_MHz": 46.3, "highest_NQR_line_MHz": 7.72}, "W": {"Vzz_1e21_V_per_m2": 12.9, "asymmetry": 0.0}, "F1": {"Vzz_1e21_V_per_m2": 12.9, "asymmetry": 0.01}, "F2": {"Vzz_1e21_V_per_m2": 12.2, "asymmetry": 0.26}}}, "structure": {"cell": {"a": 5.095, "c": 11.152}, "sites": [["Li", "2a", 0, 0, 0], ["Sr", "2c", 0, 0.5, 0.25], ["W", "2b", 0, 0, 0.5], ["F", "8g", 0.1332, 0.1951, 0.6401], ["F", "8g", 0.1888, 0.7122, 0.0631]], "relaxed_in": "r²SCAN+U (U = 3 eV on W)", "starting_structure": "a calculated one, made by putting other elements into a structure from the Materials Project or the Crystallography Open Database and relaxing it with the learned potential PET-OMat"}, "ground_state": {"method": "r²SCAN+U", "program": "dft", "energy_above_hull_meV_per_atom": 11, "magnetic_order": "ferromagnetic", "kind_of_order_is_decided_in_this_method": false}, "notes_on_the_results": {"notes": ["The remaining notes are on the crystal's structure and ground state.", "The magnetic order is undecided, since the lowest states are too close to rank with confidence.", "The electrons with a U may settle in several states, and this is the lowest that a search found in this cell."]}, "run_times": {"this_property": ["r²SCAN+U single point with electric field gradients (11 atoms, 256 k-points, spin-polarised): 44 s on 4 vCPUs (AMD EPYC)."]}}